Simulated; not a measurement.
{"formula": "Zn4SeS3", "space_group": "P-43m", "property": "point defect", "of": {"defect": "Se vacancy"}, "method": {"name": "r²SCAN supercell at one k-point, searched from several starting structures in PBEsol, corrected for its size, and set against HSE06's band edges, with the energies of the states that are stable or nearly so from a larger supercell of 96 atoms", "program": "VASP 6.6.1, with our DFT code for the band edges and the permittivity, and pydefect 0.10.1 for the correction", "known_error": "Seven anion vacancies' levels were 0.6 eV from measured ones on average; formation energies were 0.5 eV off for Schottky and Frenkel pairs, nearly all in halides, and a like calculation of neutral oxygen vacancies was 0.8 eV off; those tests had no larger supercell."}, "notes": ["The remaining notes are on the crystal's structure and ground state.", "The gap in r²SCAN is typically 20 to 30% too narrow, by our tests."], "caution": "Some of these results are doubtful; see the notes after them.", "values": {"host_band_gap_eV": 3.03, "stable_charges": [2, 0, -1, -2], "transition_levels": [{"charges": "+2/0", "above_valence_band_eV": 1.5, "below_conduction_band_eV": 1.53}, {"charges": "0/-1", "above_valence_band_eV": 2.69, "below_conduction_band_eV": 0.34}, {"charges": "-1/-2", "above_valence_band_eV": 2.72, "below_conduction_band_eV": 0.31}], "formation_energy_with_fermi_level_at_valence_band_top_eV": {"+2": -0.81, "+1": 1.03, "0": 2.19, "-1": 4.88, "-2": 7.6}, "formation_energy_with_fermi_level_in_mid_gap_eV": 2.19, "growth_for_these_energies": {"favours_the_defect": "most", "chemical_potentials_from_elements_at_0_K_eV": {"Se": -1.7}, "in_equilibrium_with": ["the phases into which the crystal would decompose, in its place", "elemental Zn", "solid ZnS from the Materials Project"]}, "opposite_growth": {"chemical_potentials_from_elements_at_0_K_eV": {"Se": 0.0}, "in_equilibrium_with": ["the phases into which the crystal would decompose, in its place", "elemental Se"], "adds_to_formation_energy_eV": 1.7}, "unpaired_electrons": {"+2": 0, "0": 0, "-1": 1, "-2": 0}, "capture_of_a_carrier": {"charge_before": 1, "captures": "hole", "zero_phonon_line_eV": 1.84, "relaxation_energy_eV": 1.06, "mean_phonon_energy_meV": 16, "huang_rhys_factor": 64.5, "classical_barrier_to_nonradiative_capture_eV": 0.14, "emission_peak_if_radiative_eV": 0.78, "emission_width_at_300_K_eV": 0.56}}, "structure": {"cell": {"a": 5.459}, "sites": [["Zn", "4e", 0.2563, 0.2563, 0.2563], ["Se", "1a", 0, 0, 0], ["S", "3c", 0, 0.5, 0.5]], "relaxed_in": "r²SCAN", "starting_structure": "an ordered model of a disordered alloy, made by putting other elements into a structure from the Materials Project or the Crystallography Open Database and relaxing it with the learned potential PET-OMat"}, "ground_state": {"method": "r²SCAN", "program": "our DFT code", "energy_above_hull_meV_per_atom": 8, "magnetic_order": "none"}, "notes_on_the_results": {"notes": ["Charges from +2 to −4 were calculated, in a supercell of 48 atoms whose images lie 9.5 Å apart. There, at one mean-value k-point, away from Γ, VASP relaxed 19 defect structures with PBEsol, and then, with r²SCAN, the best at each charge that the defect held. A relaxation stops, often at its first step in the second functional, once it is predicted to gain under 4 meV more in the first or 8 meV in the second, and that gain is counted. One that runs out of steps may have up to 50 meV left. The size correction (after Kumagai and Oba) uses a static permittivity of 8.8.", "Aligned by the mean electrostatic potential, HSE06's valence-band top lies 0.42 eV below r²SCAN's, and its conduction-band bottom 0.21 eV above r²SCAN's, whose gap is 2.40 eV with the supercell's settings. Unless it is said below, a deep level stays put while those edges move, so its depth changes by that edge's shift.", "With r²SCAN, VASP also relaxed the states that are stable or nearly so in a larger supercell, of 96 atoms whose images lie 13.4 Å apart, and corrected them likewise. That changed their energies by −0.03 eV at +2, −0.06 eV at +1, −0.10 eV at 0, −0.05 eV at −1 and +0.01 eV at −2. The results include those changes, while the structures, the relaxation that follows a capture and any other state's energy are the first cell's. Counting from the valence-band top, the first cell alone gave (+2/0) at 1.54 eV; (0/−1) at 2.64 eV; (−1/−2) at 2.67 eV.", "The level (+2/0) takes more than one electron at once (negative U), and there the charge +1 lies 0.34 eV higher.", "At a charge of +2, its 4 nearest Zn (at first 2.42 Å away) move about 0.45 Å outwards. At a charge of 0, its 4 nearest Zn (at first 2.42 Å away) move by up to 0.1 Å outwards and 0.7 Å inwards. At a charge of −1, with one unpaired electron and 58% of the atoms' spin on four Zn, its 4 nearest Zn (at first 2.42 Å away) move about 0.55 Å inwards. At a charge of −2, its 4 nearest Zn (at first 2.42 Å away) move about 0.55 Å inwards.", "These energies put the crystal 8 meV per atom above its competing phases of other formulas, which is within the functional's error, so it is taken as level with them, which narrows the chemical potentials' range or fixes them.", "At a charge of +1 the defect can capture a hole from the valence-band top, which frees 1.84 eV. The atoms then move, by 6.6 amu^½ Å in mass-weighted distance, and give 1.06 eV to phonons, so the emission peaks at 0.78 eV. Of that relaxation, 0.16 eV is the correction for the cell's size, mostly for the ions' polarisation beyond it. The motion and its forces are only those within the cell. By the forces that set off that motion, the phonons' mean energy is 16 meV, and so the Huang–Rhys factor is 65. That makes the band 0.31 eV wide at half its height in the cold, and 0.56 eV at 300 K. The two states' parabolas cross 0.14 eV up, which is the classical barrier to capture without light. Any error in HSE06's gap passes into these energies. This capture is at the level (+2/+1), 1.84 eV above the valence-band top and 1.19 eV below the conduction-band bottom. That isn't among the levels above, since the state at a charge of +1 misses being stable by 0.34 eV where it comes nearest. In that state, with one unpaired electron and 45% of the atoms' spin on four Zn, its 4 nearest Zn (at first 2.42 Å away) move about 0.05 Å outwards. Stiff modes rule the phonons' mean energy, so the Huang–Rhys factor is a lower bound. In our tests in GaN, this method's emission peaks were 0.15 to 0.9 eV too low.", "With the Fermi level at the valence-band top, the formation energy is 11.77 eV at a charge of −3 and 15.89 eV at −4. By these runs those charges are never stable, and in a larger cell the defect may not keep them.", "With the Fermi level less than 0.41 eV above the valence-band top its energy is below zero, so it would form until it had pushed the Fermi level back.", "The charge −1 is stable by only 0.02 eV, which is within this method's error, so it may not be stable at all. HSE06 often makes so wide a gap too narrow, by a few tenths of an eV or, in the widest, by over 2 eV, so levels may lie further from one edge or both than is given, and one just inside the true gap may be missed. The edges' error also passes into the formation energies of charged states, and of those with a shallow or localised carrier."]}, "run_times": {"this_property": ["Our DFT code, r²SCAN single point (8 atoms, 54 k-points): 4 s on 4 vCPUs (AMD EPYC).", "Our DFT code, HSE06 single point with band energies (8 atoms, 54 k-points, bands at 1 k-point): 17 s on 16 vCPUs (AMD EPYC).", "Our DFT code, r²SCAN single point with band energies (8 atoms, 108 k-points, bands at 4 k-points): 7 s on 4 vCPUs (AMD EPYC).", "Our DFT code, r²SCAN DFPT Γ-point phonons, permittivity and Born charges with their ground state (8 atoms, 5×5×5 k-mesh, 5×5×5 k-mesh for the density and further k-points of its own for the field's response): 19 s on 16 vCPUs (AMD EPYC).", "pydefect, finite-size charge corrections, 28 runs: 2 to 3 s each on 4 vCPUs (Intel Xeon), summing to 63 s.", "Its runs, timed or not, include those on the perfect crystal, and any on an element, but not those behind its hull of competing phases."]}}